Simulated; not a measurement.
{"formula": "TaW14Mo", "space_group": "Cmmm", "property": "optical response and colour of a metal", "method": {"name": "r²SCAN", "program": "dft", "known_error": "In our tests on 21 metals, its reflectance near 633 nm missed the measured one by 4 percentage points in the median, but by 19 to 28 in copper, TiN and AuAl₂, and in an earlier test by 38 in VN."}, "notes": ["The spectrum is that of independent particles, without local fields or spin–orbit coupling. The free electrons' damping isn't calculated, but taken as 0.1 eV. The transitions between bands are smeared by 0.1 eV, and their lifetimes, which would smooth peaks and dips, are left out.", "A reflectance is a flat surface's at normal incidence, and the colour is that of its mirror reflection in daylight. They and ε are means over polarisations. The film is free-standing and has that mean ε, and the sunlight is AM1.5G. The sphere is far smaller than the wavelength, and a value for a range is a mean over photon energy.", "The lowest plasmon is taken as the first energy at which ε₁ rises through zero with an ε₂ under 2, or under 5 if that zero is sharp."], "structure": {"cell": {"a": 6.347, "b": 8.978, "c": 8.981}, "sites": [["Ta", "2a", 0, 0, 0], ["W", "2c", 0.5, 0, 0.5], ["W", "2d", 0, 0, 0.5], ["W", "4e", 0.25, 0.25, 0], ["W", "4f", 0.25, 0.25, 0.5], ["W", "8n", 0, 0.2495, 0.2505], ["W", "8o", 0.2513, 0, 0.2519], ["Mo", "2b", 0.5, 0, 0]], "relaxed_in": "r²SCAN", "starting_structure": "a calculated one from the Alexandria database"}, "values": {"unscreened_plasma_energy_of_free_electrons_eV": 6.96, "polarisation_of_plasmon_and_onset": "none, as they are those of the mean ε", "lowest_plasmon_eV": null, "interband_onset_eV": null, "reflectance_percent": {"450 nm": 52, "550 nm": 55, "633 nm": 56, "650 nm": 57}, "permittivity_at_633_nm": {"ε1": 2.5, "ε2": 26}, "interband_ε2": {"0.5 eV": 25, "0.75 eV": 27, "1 eV": 20, "1.25 eV": 24, "1.5 eV": 27, "2 eV": 25, "3 eV": 20, "5 eV": 21}, "colour_CIELAB": {"L*": 79, "a*": 0, "b*": 3, "C*": 3}, "sunlight_absorbed_by_an_opaque_piece_percent": 38, "daylight_through_a_10_nm_film_percent": 18, "width_of_hyperbolic_range_eV": 0.0, "absorption_of_a_small_sphere_in_water_um2_per_um3": {"400 to 700 nm": 11, "700 to 1350 nm": 4.9}, "mean_interband_ε2_from_800_to_2500_nm": 24}, "ground_state": {"method": "r²SCAN", "program": "dft", "energy_above_hull_meV_per_atom": 4, "magnetic_order": "none"}, "notes_on_the_results": {"notes": ["The free electrons' plasma energy is 6.96 eV (7.0 along a, 6.9 along b and 7.0 along c). The mean ε₁ first rises through zero at 1.44 eV, but with an ε₂ of 28 that is too damped to count as a plasmon. The mean ε has no plasmon up to 24 eV.", "Up to 8 eV, the mean ε₂ of the transitions between bands has local peaks of 27 at 1.6 eV and 25 at 5.5 eV. It is already over 1 at 0.3 eV, the lowest energy that is looked at, so no onset is given.", "The absorption of a small sphere of it in water has no strong, clear peak between 0.5 and 5 eV, but rises to 23 μm² per μm³ by 5 eV. The sphere's plasmon needs ε₁ near −3.5 and a small ε₂.", "From 5.30 eV to 5.39 eV, ε₁ is negative for one polarisation and positive for another. But to count as hyperbolic it has to be larger in size than ε₂ in both, and no such range is 0.05 eV wide. Within that stretch it comes nearest at 5.35 eV, where ε is 0.79 + 25i along a, −0.77 + 24i along b and −0.91 + 24i along c."]}, "run_times": {"this_property": ["r²SCAN single point with independent-particle optics (16 atoms, 256 k-points, 275 bands, k·p interpolation between the k-points): 79 s on 16 vCPUs (AMD EPYC)."]}}